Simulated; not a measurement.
{"formula": "Y3Mg3PdCu2", "space_group": "P-62m", "property": "electron–phonon coupling and superconductivity", "method": {"name": "Harmonic phonons and their coupling to the electrons by linear response in r²SCAN, without spin–orbit coupling, and then the isotropic Eliashberg equations, with an assumed μ* of 0.13, the conventional value (arXiv:cond-mat/9604124), which we take at the phonons' root mean square energy", "program": "dft", "known_error": "In our tests on 39 superconductors it gave 0.3 to 5.5 times the measured transition temperature, and typically 1.3 times, on 20 its λ was typically 1.5 times the value inferred from experiment, and a few metals that hardly superconduct, or don't, got transitions of up to 12 K."}, "notes": ["The mesh of phonons stands for a supercell 12 Å wide. The electrons' smearing of 0.4 eV, with which the phonons were calculated, can hide a weak charge-density wave. For the sums over the Fermi surface, the phonons and their coupling were interpolated onto a much denser mesh.", "Spin fluctuations are left out, and if they are strong here they would lower the transition, or remove it.", "Our own script gets the gap at 0 K, which is Δ and not 2Δ, from the isotropic transition by Mitrović's fit, the coherence length from that gap, and the penetration depth from λ and the plasma energy, as means over directions for a crystal without defects."], "caution": "Some of these results are doubtful; see the notes after them.", "values": {"electron_phonon_coupling_lambda": 0.55, "lambda_by_the_element_that_moves": {"Y": 0.25, "Mg": 0.08, "Pd": 0.1, "Cu": 0.13}, "three_lowest_branches_share_of_lambda_percent": 29, "most_strongly_coupled_share_of_the_zone_that_gives_half_of_lambda_percent": 42, "superconducting_temperature_K": 1.3, "superconducting_temperature_at_other_mu_star_K": {"0.10": 2.0, "0.16": 0.72}, "superconducting_temperature_anisotropic_K": 1.3, "superconducting_temperature_by_mcmillans_formula_K": 1.4, "superconducting_temperature_by_allen_and_dynes_formula_K": 1.5, "superconducting_gap_meV": 0.19, "gap_spread_percent": 32, "london_penetration_depth_nm": 66, "coherence_length_nm": 250, "sommerfeld_coefficient_with_phonon_enhancement_mJ_per_K2_per_mol_of_formula_units": 30, "states_of_both_spins_at_fermi_level_per_eV_per_atom": 0.92, "plasma_energy_eV": 3.7, "root_mean_square_fermi_speed_1e6_m_per_s": 0.35, "coupling_weighted_logarithmic_mean_phonon_energy_meV": 11, "coupling_weighted_root_mean_square_phonon_energy_meV": 14, "lambda_times_mean_square_phonon_energy_meV2": 110, "phonon_energy_below_which_half_of_lambda_lies_meV": 12, "highest_phonon_energy_meV": 35}, "structure": {"cell": {"a": 7.428, "c": 4.053}, "sites": [["Y", "3f", 0.4135, 0, 0], ["Mg", "3g", 0.7571, 0, 0.5], ["Pd", "1a", 0, 0, 0], ["Cu", "2d", "1/3", "2/3", 0.5]], "relaxed_in": "r²SCAN", "starting_structure": "a calculated one from the Open Quantum Materials Database"}, "ground_state": {"method": "r²SCAN", "program": "dft", "energy_above_hull_meV_per_atom": 18, "magnetic_order": "none"}, "notes_on_the_results": {"notes": ["The anisotropic transition temperature is from equations that let the gap vary over the Fermi surface, and follow the density of states away from the Fermi level. At a quarter of that temperature, the middle 90% of the states at the Fermi level have gaps of 0.17 to 0.23 meV, a spread of 32% of their mean.", "With an eighth of the points on the mesh for the Fermi surface, λ comes out within 1%, and the transition within 0.1 K. The full mesh's density of states is within 3% of the converged one. The phonons' own mesh wasn't refined. At q = (0, 0, 0.5) and q = (0.5, 0, 0.5) in the reciprocal axes of the cell that is given, where a distortion would double the primitive cell, the phonons are merely interpolated, so an instability there could be missed."]}, "run_times": {"this_property": ["r²SCAN single point, 2 runs (9 atoms): 6 s (54 k-points) and 16 s (588 k-points) on 4 vCPUs (Intel Xeon).", "r²SCAN relaxation (9 atoms, 225 k-points, 2 steps): 10 s on 4 vCPUs (Intel Xeon).", "r²SCAN DFPT electron–phonon coupling with its ground state, Boltzmann resistivity and Eliashberg equations (9 atoms, 324 k-points, 12-point q-mesh, 6,144-point fine k- and q-mesh): 13 min on 60 vCPUs (AMD EPYC).", "Together these used 13 vCPU-hours."]}}